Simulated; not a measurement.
{"title": "Diffusion of N through hexagonal MoC, as an interstitial", "series": ["Light impurities in hexagonal MoC, between the sites", "N in conducting carbides, between the sites"], "method": "Plane-wave PAW DFT in VASP 6.6.1, in a neutral periodic cell of the ideal crystal, of fixed size, with no spin–orbit coupling. The supercells have no spin, though PBEsol tested the guest's main structures for a moment. The learned potentials PET-OMat-S 1.0 and PET-MAD-S 1.6 proposed structures and shaped the optimiser's steps, and give none of the values. r²SCAN relaxed them with quicker settings: a coarse 2×2×2 k-mesh, a smearing of 0.2 eV, a cutoff of 400 eV, and softer PAW datasets, some with fewer semicore shells. Those also gave the guest's force constants, by central differences with the host held still. Its final energies are single points at 500 eV, with the recommended or harder datasets, on a 5×5×5 mesh in the coarse mesh's density (Harris's energy), extrapolated from a smearing of 0.1 eV to none. For those each structure was given any symmetry that it had within 0.1 Å, and stretched to those datasets' lattice, which was relaxed at 800 eV. r²SCAN+rVV10, PBEsol and RPBE gave single points at those structures on the coarse mesh, stretched to each one's own lattice (for r²SCAN+rVV10 only to first order, by the pressure), and take r²SCAN's correction for the mesh and its force constants. Each relaxed its own gases and elements.", "search": "Between them the potentials found 40 forms and tried 299 paths. r²SCAN's runs on those that could matter numbered 68 for single points, 4 for relaxations and 7 for searches for saddles. Each new saddle that converged was followed down to its ends. Twenty random cases were searched again, harder and from another seed but with the same potentials. They gave no path that was over 0.02 eV (1%) lower. The guest may push out a host atom that stays near, but the crystal has no other defect. In a real film, grain boundaries are often much faster than the lattice.", "definitions": "A migration barrier is the highest saddle of the lowest path found on which the guest can travel without end in those directions, over its lowest form. Directions are on the conventional cell's three axes. The diffusivity is a lone interstitial's, from harmonic transition-state theory for each hop found, summed over the crystal's network of them. It counts only the guest's own vibrations, and leaves out the host's, tunnelling, recrossing, expansion, melting and changes of phase. The theory fails where a barrier is under a few kT, and an error of 0.1 eV is 0.75 decades at 400 °C. The activation energy and D₀ are those of the tangent to ln D against 1/kT. The permeability is the interstitials' steady flux times a film's thickness, with 1 bar of each named gas on one side and no guest on the other. It assumes a dilute solution, surfaces in equilibrium with the gases, and that no compound of the guest forms, so under a reactive gas it's only a coefficient, to be scaled down to the guest's real activity. A relaxation volume is the defect's swelling of the crystal at a fixed shape: the rise in the cell's pressure times its volume, over the bulk modulus for an even scaling of the perfect crystal. A free crystal's can differ much where the crystal is anisotropic or its atoms shift under pressure, and a small one even in sign. The strain energy is roughly what the even swelling would release, and hasn't been taken off.", "known_errors": "The main method was set against measurements of B, C, N or O in compounds: 1 of its activation energies was off by 8% (0.17 eV too high). That had too few cases for a verdict. Any other quantity here is unchecked. In tests, a still finer mesh moved barriers by up to 0.04 eV (3%) in eight cases, harder datasets at 600 eV by up to 0.01 eV (1%) in six, and a self-consistent density by as much in five. The fine mesh's own correction can be 0.2 eV (about 10%), so the path that the coarse one chose may not be quite the lowest. The cell's size wasn't tested. Relaxation volumes come from the coarse mesh, and were up to 12% off for five interstitials, and probably about 20% for copper's vacancy, though one doubtful test gave 50%. A hop that seemed to lie well under the highest had only one single point, which can miss its top.", "doubts": ["Some of these results are doubtful; see the notes after them."], "host": {"name": "hexagonal MoC", "structure": "WC type", "space_group": "P-6m2 (187)", "r²SCAN lattice constants, Å": [2.914, 2.914, 2.819], "r²SCAN bulk modulus, under a uniform stretch with no relaxation, GPa": 364, "supercell": "128 sites, about 11 Å or more from their images", "formation energy, eV per atom": {"r²SCAN": -0.2, "r²SCAN+rVV10": -0.21, "PBEsol": -0.22, "RPBE": -0.18}, "r²SCAN mean Bader charges, e": {"Mo": 1.29, "C": -1.29}}, "traps": "In r²SCAN, the C vacancy binds this guest by 5.54 eV. In r²SCAN, the Mo vacancy binds this guest by 3.21 eV. That vacancy isn't a plain one: with the guest a host atom leaves its site. With vacancies in equilibrium, r²SCAN has at most about 10^-25 of the guests as interstitials at 400 °C. So a measured diffusivity would be that much lower, unless the guest moves faster with vacancies, which wasn't calculated. Such traps lower the effective diffusivity, but not the steady permeation by interstitials.", "values": {"migration barrier in all three dimensions, eV": {"static": {"r²SCAN": 3.42, "r²SCAN+rVV10": 3.48, "PBEsol": 3.59, "RPBE": 3.18}, "with zero-point energies": {"r²SCAN": 3.41, "r²SCAN+rVV10": 3.46, "PBEsol": 3.58, "RPBE": 3.17}}, "agreement": "r²SCAN, r²SCAN+rVV10, PBEsol and RPBE put the lowest static barrier from 3.18 to 3.59 eV, a spread of 12% of r²SCAN's value.", "diffusivity in the fastest direction": {"direction, in r²SCAN at 400 °C": "All lie within 0.2 decades.", "log₁₀ D, with D in m²/s": {"100 °C": {"r²SCAN": -52.7, "r²SCAN+rVV10": -53.5, "PBEsol": -55.0, "RPBE": -49.5}, "400 °C": {"r²SCAN": -32.2, "r²SCAN+rVV10": -32.6, "PBEsol": -33.5, "RPBE": -30.4}, "800 °C": {"r²SCAN": -22.7, "r²SCAN+rVV10": -23.0, "PBEsol": -23.5, "RPBE": -21.6}}, "activation energy at 400 °C, eV": {"r²SCAN": 3.4, "r²SCAN+rVV10": 3.46, "PBEsol": 3.57, "RPBE": 3.17}, "log₁₀ D₀ at 400 °C, with D₀ in m²/s": {"r²SCAN": -6.7, "r²SCAN+rVV10": -6.7, "PBEsol": -6.7, "RPBE": -6.7}}, "diffusivity in the slowest direction": {"direction, in r²SCAN at 400 °C": "All lie within 0.2 decades.", "log₁₀ D, with D in m²/s": {"100 °C": {"r²SCAN": -52.9, "r²SCAN+rVV10": -53.6, "PBEsol": -55.2, "RPBE": -49.7}, "400 °C": {"r²SCAN": -32.4, "r²SCAN+rVV10": -32.8, "PBEsol": -33.7, "RPBE": -30.6}, "800 °C": {"r²SCAN": -22.9, "r²SCAN+rVV10": -23.2, "PBEsol": -23.7, "RPBE": -21.8}}, "activation energy at 400 °C, eV": {"r²SCAN": 3.4, "r²SCAN+rVV10": 3.45, "PBEsol": 3.57, "RPBE": 3.16}, "log₁₀ D₀ at 400 °C, with D₀ in m²/s": {"r²SCAN": -6.9, "r²SCAN+rVV10": -6.9, "PBEsol": -6.9, "RPBE": -6.9}}, "log₁₀ of the permeability in the fastest direction, in atoms m⁻¹ s⁻¹": {"under N₂": {"100 °C": {"r²SCAN": -56.5, "r²SCAN+rVV10": -55.1, "PBEsol": -52.7, "RPBE": -59.3}, "400 °C": {"r²SCAN": -23.0, "r²SCAN+rVV10": -22.3, "PBEsol": -20.9, "RPBE": -24.6}, "800 °C": {"r²SCAN": -7.5, "r²SCAN+rVV10": -7.0, "PBEsol": -6.1, "RPBE": -8.5}}, "under NH₃ and H₂": {"100 °C": {"r²SCAN": -59.7, "r²SCAN+rVV10": -58.4, "PBEsol": -59.2, "RPBE": -60.4}, "400 °C": {"r²SCAN": -22.3, "r²SCAN+rVV10": -21.6, "PBEsol": -22.0, "RPBE": -22.6}, "800 °C": {"r²SCAN": -4.7, "r²SCAN+rVV10": -4.3, "PBEsol": -4.6, "RPBE": -5.0}}}}, "the lowest form, in r²SCAN": {"form": "The guest is on a site of C, 0.01 Å from its centre. An atom of C (4.4 Å from the guest) lies off the sites, or shares one.", "guest's nearest atoms' distances, Å": {"Mo": [2.13, 2.2, 2.2, 2.2, 2.2, 2.2]}, "guest's Bader charge, e": -1.38, "guest's Bader volume, Å³": 9.1, "quanta of the guest's vibrations, meV": [63, 66, 69], "relaxation volume, Å³": 3.2, "strain energy of the fixed cell, eV": 0.01, "atoms around the guest (x y z from it, Å)": "Mo 0.00 -1.64 1.37; Mo -1.46 0.84 -1.41; Mo 1.46 0.84 -1.41; Mo -1.46 0.84 1.41; Mo 1.46 0.84 1.41; Mo 0.00 -1.68 -1.42; C 0.00 0.00 -2.81; C 0.00 0.01 2.82; C 1.46 2.51 0.00; C -1.46 2.51 0.00; C -1.47 -2.52 -0.01; C 1.47 -2.52 -0.01; C -2.92 -0.01 0.00; C 2.92 -0.01 0.00"}, "the highest saddle for travel in all three dimensions, in r²SCAN": {"on a hop in which": "the guest moves 1.27 Å", "form": "The guest lies 1.35 Å from the nearest site, which is one of C.", "guest's nearest atoms' distances, Å": {"C": [1.41]}, "guest's Bader charge, e": -1.24, "guest's Bader volume, Å³": 7.4, "quanta of the guest's vibrations across the path, meV": [65, 108], "relaxation volume, Å³": 8.6, "strain energy of the fixed cell, eV": 0.06, "atoms around the guest (x y z from it, Å)": "C 0.86 0.94 -0.62; Mo 1.09 -1.19 0.89; Mo -0.55 1.73 0.78; C -0.59 -1.97 -0.73; Mo -1.94 -0.95 0.73; C -2.07 0.79 -0.70; Mo 0.92 -0.99 -2.03; C 0.99 0.74 2.22; Mo -0.56 1.63 -2.09; C -0.48 -1.85 2.20; Mo 2.42 1.58 0.80; C -1.96 0.74 2.18; Mo -1.98 -0.97 -2.07; C 2.42 -1.84 -0.63; C -0.53 3.32 -0.65"}, "path": {"about": "These hops can be repeated without end, with any steps between forms that differ by under 0.35 Å, which are taken to have no barrier and aren't listed. Energies here are r²SCAN's with the quicker settings, which can be 0.1 eV or more off, over form A, which is the lowest. A form with no energy wasn't fully relaxed in DFT, and its shape may be a learned potential's.", "forms": {"A": {"energy, eV": 0.0, "form": "The guest is on a site of C, 0.01 Å from its centre. An atom of C (4.4 Å from the guest) lies off the sites, or shares one.", "guest's nearest atoms' distances, Å": {"Mo": [2.13, 2.2, 2.2, 2.2, 2.2, 2.2]}}, "B": {"energy, eV": null, "form": "The guest is on a site of C, 0.02 Å from its centre. Site with no atom of its own within 0.7 Å: C (4.1 Å from the guest). An atom of C (4.0 Å from the guest) lies off the sites, or shares one. An atom of C (4.5 Å from the guest) lies off the sites, or shares one.", "guest's nearest atoms' distances, Å": {"Mo": [2.17, 2.17, 2.18, 2.19, 2.19, 2.2], "C": [2.8]}}, "C": {"energy, eV": 0.06, "form": "The guest is on a site of C, 0.03 Å from its centre. An atom of C (3.3 Å from the guest) lies off the sites, or shares one.", "guest's nearest atoms' distances, Å": {"Mo": [2.18, 2.19, 2.19, 2.19, 2.21, 2.21], "C": [2.79]}}, "D": {"energy, eV": 0.06, "form": "The guest is on a site of C, 0.02 Å from its centre. An atom of C (3.4 Å from the guest) lies off the sites, or shares one.", "guest's nearest atoms' distances, Å": {"Mo": [2.19, 2.19, 2.19, 2.19, 2.2, 2.2], "C": [2.82, 2.82]}}, "E": {"energy, eV": null, "form": "The guest is on a site of C, 0.03 Å from its centre. Site with no atom of its own within 0.7 Å: C (2.9 Å from the guest). An atom of C (2.8 Å from the guest) lies off the sites, or shares one. An atom of C (3.5 Å from the guest) lies off the sites, or shares one.", "guest's nearest atoms' distances, Å": {"Mo": [2.18, 2.18, 2.2, 2.2, 2.21, 2.21], "C": [2.82]}}, "F": {"energy, eV": 0.95, "form": "The guest is on a site of C, 0.21 Å from its centre. An atom of C (2.2 Å from the guest) lies off the sites, or shares one.", "guest's nearest atoms' distances, Å": {"Mo": [2.09, 2.09, 2.27, 2.27, 2.27, 2.27], "C": [2.17]}}, "G": {"energy, eV": null, "form": "The guest is on a site of C, 0.69 Å from its centre. Site with no atom of its own within 0.7 Å: C (0.7 Å from the guest). An atom of C (1.3 Å from the guest) lies off the sites, or shares one.", "guest's nearest atoms' distances, Å": {"C": [1.3]}}, "H": {"energy, eV": null, "form": "The guest lies 1.59 Å from the nearest site, which is one of Mo.", "guest's nearest atoms' distances, Å": {"C": [1.43], "Mo": [1.86, 1.86]}}, "I": {"energy, eV": null, "form": "The guest lies 1.68 Å from the nearest site, which is one of Mo.", "guest's nearest atoms' distances, Å": {"Mo": [1.83, 1.83, 1.84], "C": [2.3, 2.3, 2.3, 2.3, 2.3, 2.31]}}}, "hops": [{"from": "A", "to": "B", "top, eV": null, "note": "No saddle was shown to join these forms. The path is a learned potential's or a straight one, which DFT checked only by single points."}, {"from": "B", "to": "C", "top, eV": null, "note": "No saddle was shown to join these forms. The path is a learned potential's or a straight one, which DFT checked only by single points."}, {"from": "C", "to": "D", "top, eV": null, "note": "No saddle was shown to join these forms. The path is a learned potential's or a straight one, which DFT checked only by single points."}, {"from": "D", "to": "E", "top, eV": null, "note": "No saddle was shown to join these forms. The path is a learned potential's or a straight one, which DFT checked only by single points."}, {"from": "E", "to": "F", "top, eV": null, "note": "No saddle was shown to join these forms. The path is a learned potential's or a straight one, which DFT checked only by single points."}, {"from": "F", "to": "G", "top, eV": null, "note": "No saddle was shown to join these forms. The path is a learned potential's or a straight one, which DFT checked only by single points."}, {"from": "G", "to": "H", "in which": "the guest moves 1.27 Å", "top, eV": 3.51}, {"from": "H", "to": "I", "in which": "the guest moves 0.46 Å and an atom of C moves 0.42 Å", "top, eV": 3.16}, {"from": "I", "to": "H", "in which": "the guest moves 0.46 Å and an atom of C moves 0.42 Å", "top, eV": 3.16}, {"from": "H", "to": "G", "in which": "the guest moves 1.27 Å", "top, eV": 3.51}, {"from": "G", "to": "F", "top, eV": null, "note": "No saddle was shown to join these forms. The path is a learned potential's or a straight one, which DFT checked only by single points."}, {"from": "F", "to": "E", "top, eV": null, "note": "No saddle was shown to join these forms. The path is a learned potential's or a straight one, which DFT checked only by single points."}, {"from": "E", "to": "D", "top, eV": null, "note": "No saddle was shown to join these forms. The path is a learned potential's or a straight one, which DFT checked only by single points."}, {"from": "D", "to": "C", "top, eV": null, "note": "No saddle was shown to join these forms. The path is a learned potential's or a straight one, which DFT checked only by single points."}, {"from": "C", "to": "B", "top, eV": null, "note": "No saddle was shown to join these forms. The path is a learned potential's or a straight one, which DFT checked only by single points."}, {"from": "B", "to": "A", "top, eV": null, "note": "No saddle was shown to join these forms. The path is a learned potential's or a straight one, which DFT checked only by single points."}]}, "notes_on_the_results": {"doubts": ["In the lowest interstitial at least one of the host's atoms has left its own site, which may take a high barrier. The values assume that such an atom stays near, though it may go off altogether and leave the guest with a vacancy. By the quicker settings, the guest in the undisturbed crystal lies about 2.9 eV higher, and would have a higher solution energy, a stronger binding to vacancies and perhaps a lower barrier, by up to that much.", "So high a barrier has many rival paths, and may be too high."]}, "run_times": ["a perfect crystal, relaxed in r²SCAN in VASP, 4 runs (1 to 2 atoms): 68 to 170 s each on 32 vCPUs (AMD EPYC).", "a perfect crystal, relaxed in PBEsol in VASP, 3 runs (1 to 2 atoms): 40 to 88 s each on 32 vCPUs (AMD EPYC).", "a perfect crystal, relaxed in RPBE in VASP, 3 runs (1 to 2 atoms): 35 to 315 s each on 32 vCPUs (AMD EPYC, Intel Xeon).", "a perfect crystal, relaxed in r²SCAN+rVV10 in VASP, 3 runs (1 to 2 atoms): 50 to 160 s each on 32 vCPUs (AMD EPYC).", "a reference gas, relaxed in r²SCAN in VASP, with its vibrations, 3 runs (2 to 4 atoms): 197 to 542 s each on 16 vCPUs (AMD EPYC).", "a reference gas, relaxed in PBEsol in VASP, with its vibrations, 3 runs (2 to 4 atoms): 131 to 211 s each on 16 vCPUs (AMD EPYC).", "a reference gas, relaxed in RPBE in VASP, with its vibrations, 3 runs (2 to 4 atoms): 90 to 210 s each on 16 vCPUs (AMD EPYC).", "a reference gas, relaxed in r²SCAN+rVV10 in VASP, with its vibrations, 3 runs (2 to 4 atoms): 550 to 1,448 s each on 16 vCPUs (AMD EPYC).", "single points in r²SCAN and r²SCAN+rVV10 in VASP, with Bader charges by critic2, and r²SCAN's levels on the fine mesh, 6 runs (128 to 129 atoms): 3,363 to 7,855 s each on 32 vCPUs (AMD EPYC, Intel Xeon).", "a PBEsol single point in VASP, on the coarse mesh, 6 runs (128 to 129 atoms): 651 to 939 s each on 16 vCPUs (AMD EPYC, Intel Xeon).", "a RPBE single point in VASP, on the coarse mesh, 6 runs (128 to 129 atoms): 844 to 4,094 s each on 16 vCPUs (AMD EPYC, Intel Xeon).", "a search for forms and paths with the learned potential PET-OMat-S 1.0, which only proposes structures (129 atoms): 3,553 s on 8 vCPUs (AMD EPYC).", "a search for forms and paths with the learned potential PET-MAD-S 1.6, which only proposes structures (129 atoms): 3,586 s on 8 vCPUs (Intel Xeon).", "the choice of the next runs, with any further paths from the learned potential PET-OMat-S 1.0, 15 runs: 3 to 14 s each on 4 vCPUs (AMD EPYC, Intel Xeon).", "a r²SCAN single point in VASP, to screen a proposed structure, 68 runs (129 atoms): 618 to 2,087 s each on 16 vCPUs (AMD EPYC, Intel Xeon).", "a r²SCAN relaxation in VASP, with the guest's force constants, 4 runs (129 atoms): 1,649 to 2,644 s each on 32 vCPUs (AMD EPYC).", "a r²SCAN search for a saddle in VASP, with the guest's force constants and a descent to its ends, 5 runs (129 atoms): 2,942 to 9,540 s each on 32 vCPUs (AMD EPYC, Intel Xeon).", "a r²SCAN search for a saddle in VASP, from an elastic band, with the guest's force constants and a descent to its ends, 2 runs (129 atoms): 10,902 to 12,251 s each on 32 vCPUs (AMD EPYC).", "PBEsol single points in VASP, with and without spin, 2 runs (129 atoms): 2,206 to 2,654 s each on 16 vCPUs (AMD EPYC)."]}